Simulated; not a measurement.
{"formula": "TbIr2Si2", "space_group": "P4/nmm", "property": "relaxed structure and formation energy", "method": {"name": "r²SCAN", "program": "our DFT code", "known_error": "On compounds of trivalent lanthanides with 4f in the core in our tests, it missed measured volumes by 1.5% and five formation enthalpies by 0.1 eV per atom on average. Its competing phases and elements may have used any of our builds. Put on one zero, their energies agreed within 0.13 meV per atom in nine of ten, but about one magnetic run in fifty ended in another state."}, "notes": ["A learned potential took the relaxation's first steps, and DFT finished it. No distortion of lower symmetry was looked for, except any that an order of spins or orbitals brings, so the crystal may be unstable against one.", "The values with spin–orbit coupling rest on a further run, with no atom moved. All the others leave it out. The coupling's change in the states at the Fermi level is from a coarse mesh of k-points, which in our tests left it up to 0.06 per eV per atom off.", "The hull is built from a list of measured and predicted phases of these elements, in the same method. Most of those were relaxed by a learned potential and then loosely by DFT, which in a few left the potential's cell as it was.", "The states at the Fermi level are averaged over about 0.1 eV.", "A label such as Ir1 counts that element's sites, in the structure's order.", "The formation energy is relative to hcp Tb (taken without spin, though weak 5d moments would lower that metal by about 20 meV per atom in r²SCAN with 4f frozen), fcc Ir and diamond Si.", "The relaxed crystal is itself among the listed phases, one from the Materials Project.", "Tb is calculated as trivalent, with its 4f electrons held in the core, so their moment and levels are left out. Its PAW file is pslibrary's, regenerated with an added f projector that was set by agreement with VASP.", "Holding 4f in the core leaves false steps in formation energy from one lanthanide to the next. The energy above the hull mostly cancels these steps. A frozen 4f shell overstates the lanthanides' contraction.", "Its values with spin–orbit coupling are our DFT code's without it, plus the changes that VASP finds in r²SCAN, since our DFT code can't add it with our PAW files that hold 4f electrons in the core."], "structure": {"origin_choice": 2, "cell": {"a": 4.114, "c": 9.802}, "sites": [["Tb", "2c", 0.25, 0.25, 0.2543], ["Ir", "2a", 0.75, 0.25, 0], ["Ir", "2c", 0.25, 0.25, 0.6286], ["Si", "2b", 0.75, 0.25, 0.5], ["Si", "2c", 0.25, 0.25, 0.8696]], "relaxed_in": "r²SCAN", "before_relaxation": {"source": "a calculated one from the Open Quantum Materials Database", "space_group": "P4/nmm", "origin_choice": 2, "cell": {"a": 4.14, "c": 9.861}, "sites": [["Tb", "2c", 0.25, 0.25, 0.2544], ["Ir", "2a", 0.75, 0.25, 0], ["Ir", "2c", 0.25, 0.25, 0.6284], ["Si", "2b", 0.75, 0.25, 0.5], ["Si", "2c", 0.25, 0.25, 0.869]]}}, "values": {"formation_energy_eV_per_atom": -1.158, "energy_above_hull_meV_per_atom": 29, "band_gap_eV": 0.0, "states_at_fermi_level_per_eV_per_atom": 0.44, "unenhanced_sommerfeld_coefficient_mJ_per_K2_per_mol_of_atoms": 1.04, "density_g_per_cm3": 12.0, "volume_Å3_per_atom": 16.59, "magnetic_order_without_4f_moments": "none", "formation_energy_with_spin_orbit_eV_per_atom": -1.151, "band_gap_with_spin_orbit_eV": 0.0, "states_at_fermi_level_with_spin_orbit_per_eV_per_atom": 0.44, "dimensions_of_bonding": 3, "is_polar": false, "nearest_neighbours_Å": {"Ir–Si": 2.36, "Tb–Ir": 3.13}, "neighbours": {"Tb": "8 Ir (4 at 3.13 and 4 at 3.23 Å) and 8 Si (4 at 3.15 and 4 at 3.17 Å) [1 more Si at 3.77 Å]", "Ir1": "4 Si at 2.42 Å, 4 Ir at 2.91 Å and 4 Tb at 3.23 Å", "Ir2": "5 Si (1 at 2.36 and 4 at 2.41 Å) and 4 Tb at 3.13 Å", "Si1": "4 Ir at 2.41 Å, 4 Si at 2.91 Å and 4 Tb at 3.17 Å", "Si2": "5 Ir (1 at 2.36 and 4 at 2.42 Å) and 4 Tb at 3.15 Å [1 more Tb at 3.77 Å]"}, "lowest_mixture_of_other_formulas": [{"formula": "Tb4Ir13Si9", "space_group": "Pmmn", "share_of_atoms": 0.416, "formation_energy_eV_per_atom": -1.078, "structure_is_by_analogy": true}, {"formula": "Tb2Ir3Si5", "space_group": "Ibam", "share_of_atoms": 0.32, "formation_energy_eV_per_atom": -1.061, "structure_is_from": "the Materials Project"}, {"formula": "Tb3Ir4Si4", "space_group": "Immm", "share_of_atoms": 0.264, "formation_energy_eV_per_atom": -1.148, "structure_is_from": "Alexandria"}], "energy_above_that_mixture_meV_per_atom": -67}, "measured": ["Measured on TbSi2Ir2 (I4/mmm): volume 16.22 Å³/atom (diffraction)."], "notes_on_the_results": {"notes": ["The crystal lies 29 meV per atom above another structure of this formula, a measured one (COD 1538571) in space group I4/mmm. That structure has a formation energy of −1.186 eV per atom and 16.4 Å³ per atom, and is listed with 5 atoms in its primitive cell. On its own mesh of k-points, that structure's gap is zero in r²SCAN.", "No lower state came from starting with parallel spins."]}, "run_times": {"relaxation_and_ground_state": ["The learned potential PET-OMat, first guess at the structure, which DFT may not use (10 atoms): 10 s on 4 vCPUs (AMD EPYC).", "Our DFT code, r²SCAN single point, 5 runs (10 atoms): from 7 s (196 k-points, light settings) to 15 s (576 k-points) on 4 vCPUs (AMD EPYC), summing to 56 s.", "Our DFT code, r²SCAN relaxation, 2 runs (10 atoms): 10 s (256 k-points, 5 steps) and 11 s (576 k-points, 3 steps) on 16 vCPUs (AMD EPYC).", "Our DFT code, r²SCAN single point with band energies (10 atoms, 256 k-points, bands at 148 k-points): 6 s on 16 vCPUs (AMD EPYC)."]}}